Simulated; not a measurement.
{"material": "AlN/In₀.₀₆₂₅Al₀.₆₈₇₅Ga₀.₂₅N on AlN(10−10)", "family": "junctions of wurtzite nitrides and oxides", "design": {"substrate": "AlN", "face": "10-10", "first": "AlN", "second": "In0.0625Al0.6875Ga0.25N"}, "junction": "AlN/In₀.₀₆₂₅Al₀.₆₈₇₅Ga₀.₂₅N on AlN(10−10)", "substrate": "AlN", "face": "10-10", "method": "VASP. Each layer is strained to the substrate's lattice and relaxed in r²SCAN+rVV10. Its band edges are HSE06's, plus the shift that spin–orbit coupling gives the valence edge in r²SCAN. A superlattice of the two, relaxed in r²SCAN, lines them up. An alloy's conduction edge is the centre of its lowest unfolded valley.", "check_against_measurements": {"summary": "Against ten measured wurtzite junctions, all with GaN or ZnO as one side, changes in the barrier for holes were worse than predicting none. That comes from ScAlN on GaN, which missed a second-hand value (Jin et al., 2020, as quoted by Lonergan et al., 2026) by 0.79 eV. Our DFT code gives the same barrier within 0.01, and the cause is unchecked. Scandium was left out of these rules after that was seen. The other nine missed by 0.07 on average, where their measured barriers average only 0.11 and none is over 0.25, so they miss the bar too. Of four barriers for electrons, two came out at about half the measured value, and one at over twice it. Larger barriers are unchecked, and the gaps weren't scored.", "properties": {"barrier for electrons": {"bar": "missed, with only four measured junctions against the six needed, which were 0.18 eV off on barriers that average 0.33", "least_change_taken_as_resolved": "0.35 eV"}, "barrier for holes": {"bar": "missed, with an error in a change of 0.25 eV, or 0.09 without one junction with scandium, where predicting no change has 0.17 and the bar is half of that", "least_change_taken_as_resolved": "0.35 eV"}}, "failed": {"barrier for holes, counting one junction with scandium, which was then left out of the family": "an error in a change of 0.25 eV, against a bar of 0.09 and 0.17 for predicting no change"}}, "limits": "The atoms are at rest and the interfaces abrupt. Each layer is taken as coherent and uniform, whether or not it could be grown so. This method's gaps are mostly too small, by up to about 0.3 eV in cubic III–V compounds, 0.5 in cubic II–VI ones and 0.9 in ZnO, so it can close a narrow gap that is really open. An alloy's small cell can split its top valence bands without any strain, which lifts its valence edge. The small cell also mixes the valleys, so the conduction edge can lie 0.3 eV above the cell's lowest level, and is then uncertain by about 0.1.", "definition": "A barrier is the step in energy that a carrier meets in passing from the first layer into the second, as the mean of the superlattice's two interfaces. For electrons it is the second layer's conduction edge less the first's, and for holes the first layer's valence edge less the second's.", "barriers_eV": {"HSE06": {"electrons": -0.752, "holes": -0.47}, "HSE06 with spin–orbit coupling": {"electrons": -0.752, "holes": -0.469}}, "alignment_as_calculated": "of type I, with both carriers in the second layer", "first_layer": {"material": "AlN", "cell": "four atoms", "unstrained_a_by_Vegards_law_A": 3.102, "mean_strain_in_plane_percent": 0.0, "strain_along_growth_axis_percent": 0.01, "mean_tensile_stress_in_plane_GPa": 0.0, "mean_bond_lengths_A": {"Al–N": 1.888}, "band_gap_eV": {"HSE06": 5.636, "HSE06 with spin–orbit coupling": 5.635}, "HSE06_valleys_above_conduction_edge_eV": {"Γ": [0.0], "U": [0.67, 0.67, 0.67], "K": [0.71], "M": [1.55, 1.55, 1.55]}, "r2SCAN_splitting_of_top_two_valence_bands_eV": 0.223, "structure_before_relaxing": {"cell_A": [[4.97, 0.0, 0.0], [0.0, 3.102, 0.0], [0.0, -1.551, 2.686]], "symbols": ["Al", "N", "Al", "N"], "positions_A": [[1.242, -0.0, 1.791], [3.106, -0.0, 1.791], [3.728, 1.551, 0.895], [0.621, 1.551, 0.895]]}, "structure_after_relaxing": {"cell_A": [[4.97, 0.0, 0.0], [0.0, 3.102, 0.0], [0.0, -1.551, 2.687]], "symbols": ["Al", "N", "Al", "N"], "positions_A": [[1.226, 0.0, 1.791], [3.123, -0.0, 1.791], [3.711, 1.551, 0.895], [0.638, 1.551, 0.896]]}}, "second_layer": {"material": "In0.0625Al0.6875Ga0.25N", "cell": "one special quasirandom structure of 32 atoms", "unstrained_a_by_Vegards_law_A": 3.149, "mean_strain_in_plane_percent": -1.72, "strain_along_growth_axis_percent": 1.16, "mean_tensile_stress_in_plane_GPa": -7.7, "mean_bond_lengths_A": {"Al–N": 1.882, "Ga–N": 1.935, "In–N": 2.073}, "band_gap_eV": {"HSE06": 4.414, "HSE06 with spin–orbit coupling": 4.415}, "HSE06_valleys_above_conduction_edge_eV": {"Γ": [0.0], "U": [1.33, 1.48, 1.35], "K": [1.75], "M": [1.92, 2.35, 1.89]}, "r2SCAN_splitting_of_top_two_valence_bands_by_strain_and_the_cells_low_symmetry_eV": 0.142, "structure_before_relaxing": {"cell_A": [[9.94, 0.0, 0.0], [0.0, 6.204, 0.0], [0.0, -3.102, 5.511]], "symbols": ["In", "N", "Al", "N", "Al", "N", "Ga", "N", "Ga", "N", "Al", "N", "Al", "N", "Ga", "N", "Al", "N", "Ga", "N", "Al", "N", "Al", "N", "Al", "N", "Al", "N", "Al", "N", "Al", "N"], "positions_A": [[1.242, -0.0, 1.837], [3.106, -0.0, 1.837], [3.728, 1.551, 0.919], [0.621, 1.551, 0.919], [1.242, -1.551, 4.593], [3.106, -1.551, 4.593], [3.728, -0.0, 3.674], [0.621, -0.0, 3.674], [1.242, 3.102, 1.837], [3.106, 3.102, 1.837], [3.728, 4.653, 0.919], [0.621, 4.653, 0.919], [1.242, 1.551, 4.593], [3.106, 1.551, 4.593], [3.728, 3.102, 3.674], [0.621, 3.102, 3.674], [6.212, -0.0, 1.837], [8.076, -0.0, 1.837], [8.698, 1.551, 0.919], [5.591, 1.551, 0.919], [6.212, -1.551, 4.593], [8.076, -1.551, 4.593], [8.698, -0.0, 3.674], [5.591, -0.0, 3.674], [6.212, 3.102, 1.837], [8.076, 3.102, 1.837], [8.698, 4.653, 0.919], [5.591, 4.653, 0.919], [6.212, 1.551, 4.593], [8.076, 1.551, 4.593], [8.698, 3.102, 3.674], [5.591, 3.102, 3.674]]}, "structure_after_relaxing": {"cell_A": [[9.94, 0.0, 0.0], [0.0, 6.204, 0.0], [0.0, -3.102, 5.518]], "symbols": ["In", "N", "Al", "N", "Al", "N", "Ga", "N", "Ga", "N", "Al", "N", "Al", "N", "Ga", "N", "Al", "N", "Ga", "N", "Al", "N", "Al", "N", "Al", "N", "Al", "N", "Al", "N", "Al", "N"], "positions_A": [[1.238, -0.01, 1.863], [3.344, -0.0, 1.816], [3.77, 1.565, 0.901], [0.593, 1.637, 0.814], [1.201, -1.545, 4.602], [3.094, -1.548, 4.653], [3.76, 0.004, 3.704], [0.558, -0.001, 3.814], [1.215, 3.109, 1.831], [3.172, 3.106, 1.807], [3.774, 4.641, 0.9], [0.529, 4.565, 0.814], [1.185, 1.543, 4.612], [3.081, 1.549, 4.659], [3.708, 3.099, 3.679], [0.625, 3.102, 3.698], [6.183, -0.001, 1.838], [8.076, -0.033, 1.876], [8.624, 1.563, 0.904], [5.651, 1.562, 0.893], [6.206, -1.558, 4.596], [8.064, -1.564, 4.563], [8.628, 0.001, 3.696], [5.691, 0.003, 3.678], [6.195, 3.104, 1.846], [8.061, 3.135, 1.886], [8.616, 4.641, 0.907], [5.649, 4.643, 0.89], [6.216, 1.558, 4.598], [8.081, 1.563, 4.605], [8.665, 3.1, 3.675], [5.647, 3.099, 3.666]]}}, "superlattice_before_relaxing": {"cell_A": [[9.94, 0.0, 0.0], [0.0, 6.204, 0.0], [0.0, 0.0, 21.782]], "symbols": ["Al", "N", "Al", "N", "Al", "N", "Al", "N", "Al", "N", "Al", "N", "Al", "N", "Al", "N", "Al", "N", "Al", "N", "Al", "N", "Al", "N", "Al", "N", "Al", "N", "Al", "N", "Al", "N", "Al", "N", "Al", "N", "Al", "N", "Al", "N", "Al", "N", "Al", "N", "Al", "N", "Al", "N", "Al", "N", "Al", "N", "Al", "N", "Al", "N", "Al", "N", "Al", "N", "Al", "N", "Al", "N", "In", "N", "Al", "N", "Al", "N", "Ga", "N", "Ga", "N", "Al", "N", "Al", "N", "Ga", "N", "Al", "N", "Ga", "N", "Al", "N", "Al", "N", "Al", "N", "Al", "N", "Al", "N", "Al", "N", "In", "N", "Al", "N", "Al", "N", "Ga", "N", "Ga", "N", "Al", "N", "Al", "N", "Ga", "N", "Al", "N", "Ga", "N", "Al", "N", "Al", "N", "Al", "N", "Al", "N", "Al", "N", "Al", "N"], "positions_A": [[1.226, -0.0, 1.791], [3.123, -0.0, 1.791], [3.711, 1.551, 0.895], [0.638, 1.551, 0.896], [1.226, 4.653, 4.478], [3.123, 4.653, 4.478], [3.711, 0.0, 3.582], [0.638, -0.0, 3.582], [1.226, 3.102, 7.165], [3.123, 3.102, 7.164], [3.711, 4.653, 6.269], [0.638, 4.653, 6.269], [1.226, 1.551, 9.851], [3.123, 1.551, 9.851], [3.711, 3.102, 8.955], [0.638, 3.102, 8.956], [1.226, 3.102, 1.791], [3.123, 3.102, 1.791], [3.711, 4.653, 0.895], [0.638, 4.653, 0.896], [1.226, 1.551, 4.478], [3.123, 1.551, 4.478], [3.711, 3.102, 3.582], [0.638, 3.102, 3.582], [1.226, 0.0, 7.165], [3.123, -0.0, 7.164], [3.711, 1.551, 6.269], [0.638, 1.551, 6.269], [1.226, 4.653, 9.851], [3.123, 4.653, 9.851], [3.711, -0.0, 8.955], [0.638, -0.0, 8.956], [6.196, -0.0, 1.791], [8.093, -0.0, 1.791], [8.681, 1.551, 0.895], [5.608, 1.551, 0.896], [6.196, 4.653, 4.478], [8.093, 4.653, 4.478], [8.681, 0.0, 3.582], [5.608, -0.0, 3.582], [6.196, 3.102, 7.165], [8.093, 3.102, 7.164], [8.681, 4.653, 6.269], [5.608, 4.653, 6.269], [6.196, 1.551, 9.851], [8.093, 1.551, 9.851], [8.681, 3.102, 8.955], [5.608, 3.102, 8.956], [6.196, 3.102, 1.791], [8.093, 3.102, 1.791], [8.681, 4.653, 0.895], [5.608, 4.653, 0.896], [6.196, 1.551, 4.478], [8.093, 1.551, 4.478], [8.681, 3.102, 3.582], [5.608, 3.102, 3.582], [6.196, 0.0, 7.165], [8.093, -0.0, 7.164], [8.681, 1.551, 6.269], [5.608, 1.551, 6.269], [6.196, 4.653, 9.851], [8.093, 4.653, 9.851], [8.681, -0.0, 8.955], [5.608, -0.0, 8.956], [1.238, 6.194, 12.61], [3.344, 6.204, 12.562], [3.77, 1.565, 11.647], [0.593, 1.637, 11.561], [1.201, 4.659, 15.348], [3.094, 4.656, 15.4], [3.76, 0.004, 14.451], [0.558, 6.203, 14.561], [1.215, 3.109, 12.578], [3.172, 3.106, 12.553], [3.774, 4.641, 11.647], [0.529, 4.565, 11.561], [1.185, 1.543, 15.359], [3.081, 1.549, 15.406], [3.708, 3.099, 14.426], [0.625, 3.102, 14.445], [6.183, 6.203, 12.584], [8.076, 6.171, 12.622], [8.624, 1.563, 11.651], [5.651, 1.562, 11.639], [6.206, 4.646, 15.342], [8.064, 4.64, 15.309], [8.628, 0.001, 14.442], [5.691, 0.003, 14.424], [6.195, 3.104, 12.592], [8.061, 3.135, 12.633], [8.616, 4.641, 11.654], [5.649, 4.643, 11.636], [6.216, 1.558, 15.345], [8.081, 1.563, 15.352], [8.665, 3.1, 14.422], [5.647, 3.099, 14.413], [1.238, 3.092, 18.127], [3.344, 3.102, 18.08], [3.77, 4.667, 17.165], [0.593, 4.739, 17.078], [1.201, 1.557, 20.866], [3.094, 1.554, 20.917], [3.76, 3.106, 19.968], [0.558, 3.101, 20.078], [1.215, 0.007, 18.095], [3.172, 0.004, 18.071], [3.774, 1.539, 17.164], [0.529, 1.463, 17.079], [1.185, 4.645, 20.876], [3.081, 4.651, 20.924], [3.708, 6.201, 19.943], [0.625, 6.204, 19.962], [6.183, 3.101, 18.102], [8.076, 3.069, 18.14], [8.624, 4.665, 17.168], [5.651, 4.664, 17.157], [6.206, 1.544, 20.86], [8.064, 1.538, 20.827], [8.628, 3.103, 19.96], [5.691, 3.105, 19.942], [6.195, 0.002, 18.11], [8.061, 0.033, 18.15], [8.616, 1.539, 17.171], [5.649, 1.541, 17.154], [6.216, 4.66, 20.863], [8.081, 4.665, 20.87], [8.665, 6.202, 19.939], [5.647, 6.201, 19.931]]}, "superlattice_after_relaxing": {"cell_A": [[9.94, 0.0, 0.0], [0.0, 6.204, 0.0], [0.0, 0.0, 21.782]], "symbols": ["Al", "N", "Al", "N", "Al", "N", "Al", "N", "Al", "N", "Al", "N", "Al", "N", "Al", "N", "Al", "N", "Al", "N", "Al", "N", "Al", "N", "Al", "N", "Al", "N", "Al", "N", "Al", "N", "Al", "N", "Al", "N", "Al", "N", "Al", "N", "Al", "N", "Al", "N", "Al", "N", "Al", "N", "Al", "N", "Al", "N", "Al", "N", "Al", "N", "Al", "N", "Al", "N", "Al", "N", "Al", "N", "In", "N", "Al", "N", "Al", "N", "Ga", "N", "Ga", "N", "Al", "N", "Al", "N", "Ga", "N", "Al", "N", "Ga", "N", "Al", "N", "Al", "N", "Al", "N", "Al", "N", "Al", "N", "Al", "N", "In", "N", "Al", "N", "Al", "N", "Ga", "N", "Ga", "N", "Al", "N", "Al", "N", "Ga", "N", "Al", "N", "Ga", "N", "Al", "N", "Al", "N", "Al", "N", "Al", "N", "Al", "N", "Al", "N"], "positions_A": [[1.222, 0.0, 1.807], [3.12, 0.001, 1.787], [3.704, 1.55, 0.889], [0.625, 1.539, 0.919], [1.222, 4.654, 4.469], [3.12, 4.653, 4.473], [3.708, 0.001, 3.578], [0.63, 0.0, 3.586], [1.224, 3.103, 7.132], [3.121, 3.103, 7.161], [3.709, 4.654, 6.265], [0.632, 4.656, 6.253], [1.233, 1.569, 9.803], [3.135, 1.553, 9.869], [3.707, 3.105, 8.957], [0.636, 3.102, 8.901], [1.217, 3.103, 1.789], [3.116, 3.103, 1.783], [3.704, 4.655, 0.889], [0.625, 4.667, 0.918], [1.221, 1.551, 4.471], [3.12, 1.552, 4.474], [3.706, 3.102, 3.575], [0.632, 3.102, 3.578], [1.22, -0.001, 7.151], [3.119, -0.0, 7.167], [3.709, 1.55, 6.267], [0.632, 1.548, 6.255], [1.219, 4.633, 9.817], [3.123, 4.651, 9.876], [3.706, -0.003, 8.963], [0.64, -0.002, 8.942], [6.185, 0.001, 1.772], [8.078, 0.0, 1.783], [8.673, 1.546, 0.887], [5.598, 1.55, 0.862], [6.19, 4.653, 4.467], [8.085, 4.653, 4.466], [8.673, 0.0, 3.574], [5.602, 0.001, 3.567], [6.19, 3.103, 7.164], [8.085, 3.105, 7.153], [8.674, 4.653, 6.257], [5.604, 4.654, 6.262], [6.187, 1.554, 9.854], [8.064, 1.552, 9.802], [8.679, 3.108, 8.943], [5.597, 3.105, 8.958], [6.187, 3.103, 1.766], [8.083, 3.103, 1.774], [8.672, 4.659, 0.883], [5.599, 4.655, 0.86], [6.19, 1.552, 4.468], [8.085, 1.552, 4.469], [8.673, 3.102, 3.57], [5.603, 3.102, 3.564], [6.191, -0.001, 7.167], [8.089, -0.003, 7.159], [8.674, 1.551, 6.262], [5.605, 1.55, 6.264], [6.195, 4.65, 9.86], [8.078, 4.651, 9.853], [8.679, -0.006, 8.952], [5.598, -0.003, 8.964], [1.23, 6.193, 12.591], [3.338, 6.203, 12.564], [3.775, 1.565, 11.653], [0.605, 1.65, 11.534], [1.211, 4.657, 15.357], [3.101, 4.655, 15.403], [3.761, 0.003, 14.451], [0.57, 6.202, 14.561], [1.223, 3.107, 12.58], [3.179, 3.105, 12.559], [3.778, 4.64, 11.653], [0.539, 4.549, 11.536], [1.195, 1.545, 15.367], [3.088, 1.55, 15.408], [3.716, 3.099, 14.43], [0.632, 3.101, 14.449], [6.195, 6.202, 12.603], [8.093, 6.17, 12.632], [8.632, 1.568, 11.659], [5.659, 1.562, 11.672], [6.212, 4.647, 15.353], [8.073, 4.641, 15.321], [8.639, 0.001, 14.453], [5.696, 0.003, 14.437], [6.203, 3.103, 12.615], [8.071, 3.134, 12.649], [8.625, 4.634, 11.664], [5.656, 4.641, 11.671], [6.222, 1.557, 15.355], [8.09, 1.562, 15.362], [8.673, 3.1, 14.434], [5.656, 3.099, 14.43], [1.234, 3.091, 18.178], [3.34, 3.101, 18.081], [3.772, 4.665, 17.168], [0.605, 4.73, 17.095], [1.192, 1.538, 20.915], [3.08, 1.553, 20.896], [3.765, 3.102, 19.967], [0.554, 3.102, 20.149], [1.222, 0.007, 18.107], [3.178, 0.004, 18.067], [3.775, 1.541, 17.165], [0.541, 1.471, 17.094], [1.192, 4.668, 20.912], [3.08, 4.653, 20.895], [3.715, 6.205, 19.935], [0.621, 6.205, 19.975], [6.191, 3.099, 18.104], [8.088, 3.065, 18.153], [8.635, 4.664, 17.18], [5.655, 4.662, 17.164], [6.215, 1.541, 20.857], [8.09, 1.535, 20.876], [8.626, 3.098, 19.979], [5.703, 3.102, 19.94], [6.2, 0.003, 18.106], [8.067, 0.036, 18.154], [8.627, 1.539, 17.178], [5.652, 1.542, 17.159], [6.215, 4.664, 20.854], [8.091, 4.669, 20.868], [8.665, 6.208, 19.943], [5.659, 6.205, 19.921]]}, "run_times": ["r²SCAN+rVV10 relaxation of a strained layer in VASP, 2 runs (4 to 32 atoms): 80 to 1,469 s each on 16 vCPUs (AMD EPYC).", "r²SCAN and HSE06 levels of a strained layer in VASP, 2 runs (4 to 32 atoms): 66 to 1,565 s each on 16 vCPUs (AMD EPYC, Intel Xeon).", "r²SCAN levels of a strained layer, without and with spin–orbit coupling, in VASP, 2 runs (4 to 32 atoms): 36 to 653 s each on 16 vCPUs (AMD EPYC).", "r²SCAN relaxation of the superlattice in VASP (128 atoms): 1,093 s on 60 vCPUs (AMD EPYC)."]}